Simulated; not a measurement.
{"series": "Crystals of M(hfac)2(H2O)2 (hfac is FC(F)(F)C(=O)C=C([O-])C(F)(F)F; H2O is O)", "what_changes": "the metal M, or the crystal's form", "about": "These values are gathered from the members' own records, and the series may have further members that aren't given here. A pair of members is compared in the methods that have both. The methods disagree on it if two put it in opposite orders, each by more than any stated margin, and it's otherwise too close to tell if one is within that margin. Signs are counted likewise. A percentage is null where the mean size is within the margin. Agreement between methods doesn't show that they're right.", "quantities": [{"quantity": "the static energy of sublimation, in kJ/mol", "methods_and_checks": ["Plane-wave PAW DFT in VASP 6.6.1, at 520 eV, without spin–orbit coupling. rev-vdW-DF2 relaxed the crystal, with its cell and in its starting symmetry unless a mode at Γ proved clearly unstable, and the free molecule. r²SCAN-D4, r²SCAN+rVV10 and, in all but the dearest crystals, PBE0-D4 are single points on those structures. The compound is taken to stay this crystal and to evaporate whole: melting, other crystal forms, the loss of a ligand and decomposition weren't calculated, so a value doesn't show that it can be sublimed. In a check against measurements, rev-vdW-DF2 met our marks for enthalpies and temperatures, but missed our mark for changes between like compounds. They're mostly halides, carbonyls, cyclopentadienyls and β-diketonates, with no amide or alkoxide. Some vibrations, single points and gases' shapes were redone after its first scores. On 69 measured crystals the enthalpy's mean error was 13% in rev-vdW-DF2, 13% in r²SCAN-D4, 19% in r²SCAN+rVV10 and 11% in PBE0-D4, with biases of +8%, +3%, +17% and +3%. Part of that is the measurements', as two of one compound differ by 13% on average, in the 39 that have several. In rev-vdW-DF2 the change between 92 like pairs was off by 14 kJ/mol (81% of its mean size), with the right sign in 40 of the 53 changes of 10 kJ/mol or more. On 29, the kelvins at which a measured pressure is reached were off by 8%, 12%, 8% and 12%, in that order of methods, and the pressures by a mean 1.0, 1.6, 1.0 and 1.7 powers of ten. For the 16 metal-organics, hypothetical packings included, log10 of the calculated pressure over the measured one averaged +1.2, +1.9, +0.1 and +2.4, and 9 M(acac)3's entropies of sublimation were 12 to 20% too high, which r²SCAN+rVV10's high enthalpies offset. Hypothetical packings were off by 24% in 25 enthalpies and 15% in 6 temperatures, in rev-vdW-DF2. The worst temperature, ZrBr4's, was off by -44%."], "members": [{"member": "Mn(hfac)2(H2O)2 in C2/c, COD 4318000", "rev-vdW-DF2": 173.0, "r²SCAN-D4": 184.2, "r²SCAN+rVV10": 207.4, "PBE0-D4": 171.5}, {"member": "Co(hfac)2(H2O)2 in C2/c, COD 4308323", "note": "The crystal has an imaginary mode, of 54i cm⁻¹, so the entropy is less sure, and a lower structure may lie near. Free Co(hfac)2(H2O)2 has 2 modes under 15 cm⁻¹ in size. Unless it's only a group's turning, such a mode swings too far in the harmonic model, and each may overstate the pressure two to four times.", "rev-vdW-DF2": 164.9, "r²SCAN-D4": 176.7, "r²SCAN+rVV10": 203.1, "PBE0-D4": 160.8}], "agreement": {"margin": 2.0, "all methods": {"on_each_member's_sign": {"agree": 2, "disagree": 0}, "on_each_pair's_order": {"agree": 1, "disagree": 0}}, "r²SCAN-D4 against rev-vdW-DF2": {"on_each_member's_sign": {"agree": 2, "disagree": 0}, "on_each_pair's_order": {"agree": 1, "disagree": 0}, "mean_difference": 11.5, "mean_absolute_difference_as_percent_of_the_mean_size": 6.8, "mean_absolute_difference_in_changes_between_members_as_percent_of_their_mean_size": 7.4}, "r²SCAN+rVV10 against rev-vdW-DF2": {"on_each_member's_sign": {"agree": 2, "disagree": 0}, "on_each_pair's_order": {"agree": 1, "disagree": 0}, "mean_difference": 36.3, "mean_absolute_difference_as_percent_of_the_mean_size": 21.5, "mean_absolute_difference_in_changes_between_members_as_percent_of_their_mean_size": 46.9}, "PBE0-D4 against rev-vdW-DF2": {"on_each_member's_sign": {"agree": 2, "disagree": 0}, "on_each_pair's_order": {"agree": 1, "disagree": 0}, "mean_difference": -2.8, "mean_absolute_difference_as_percent_of_the_mean_size": 1.7, "mean_absolute_difference_in_changes_between_members_as_percent_of_their_mean_size": 32.1}}}]}